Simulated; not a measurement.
{"material": "amorphous SiO₂/largely crystalline HfO₂ with an oxide layer of 50% Be and 50% Mg", "family": "dipole layers between amorphous silica and largely crystalline hafnia", "design": {"dopant": "Mg", "codopant": "Be", "share": 50}, "added_cations_1e14_per_cm2": {"Be": 3.63, "Mg": 3.63}, "method": "Learned potentials made this structure. NEP89 quenched the two films, and PET-MAD relaxed them, and then, with every mass set to 25 u, melted the middle of the stack at 5000 K, held it at 3200 K for 4.5 ps, cooled it to 1400 K in 9 ps and then to 100 K, and relaxed it. r²SCAN at 500 eV (PAW, Γ point, dipole correction) then relaxed it for up to 12 steps, towards 0.12 eV/Å. Atoms tagged 0 stayed where the potentials put them, and those tagged 2 moved as one body. The undoped stacks' and crystalline oxides' values were calculated beforehand in the DFT code, with the same PAW files. A threshold shift is the vacuum step of a blank, which is the same stack with a layer of HfO₂, less this stack's.", "check_against_measurements": "This method missed its check: for six elements, differences between mean shifts were 0.32 V off, where 0.25 was allowed and predicting no change gives 0.44. That supports a large change's direction, and not its size. The other quantities are unchecked. No measured shift was compared for Be.", "limits": "There is no silicon channel, gate metal or fixed charge, and the layer was put at the interface by hand. The potentials have no explicit long-range electrostatics. PET-MAD's energies favour large dipoles more than r²SCAN's do, so it probably exaggerates differences between layers. The slab's free faces can set its gap. The melt's height is fixed by an assumed volume for each oxide, which the added thickness mostly repeats.", "note": "This is one small glass. Its step scatters from glass to glass by 0.6 to 1.2 V, depending on the layer, so only the mean of many is a prediction. A state's shares are as the DFT code divides it among the atoms, and another division would give other shares.", "zero_of_the_shifts": "The blank only adds HfO₂ to HfO₂, which should shift nothing, yet its vacuum step lies 0.26 ± 0.05 V from that of the stack with no layer, for an unknown cause. So the zero of these shifts is unsure by about that much, and those from the blank were mostly more negative than the measured ones. This layer's mean shift is negative from the blank and positive from the stack with no layer, so the calculation doesn't show which way it moves a threshold.", "threshold_shift_of_all_cells_V": {"mean": -0.134, "standard_error": 0.073, "cells": 125, "mean_from_the_stack_with_no_layer": 0.137}, "r2SCAN": {"vacuum_step_hafnia_less_silica_eV": -0.855, "slab_gap_eV": 4.209, "highest_filled_state_shares": {"Si": 0.0, "O": 0.94, "Hf": 0.06, "Be": 0.0, "Mg": 0.0}, "lowest_empty_state_shares": {"Si": 0.04, "O": 0.5, "Hf": 0.4, "Be": 0.01, "Mg": 0.05}, "threshold_shift_V": -1.167, "largest_force_left_eV_per_angstrom": 0.106, "dopants": {"Be": {"effective_coordination_number": 3.62, "oxygen_bond_angstrom": 1.634, "share_of_its_oxygens_on_Si": 0.54, "share_of_its_oxygens_on_Hf": 0.62}, "Mg": {"effective_coordination_number": 3.64, "oxygen_bond_angstrom": 1.982, "share_of_its_oxygens_on_Si": 0.87, "share_of_its_oxygens_on_Hf": 0.47}}, "Si_O_Si_bridges": 37, "oxygens_on_one_Si": 22, "O_O_bonds": 0}, "structure_from_the_learned_potentials": {"cell_angstrom": [10.5, 10.5, 28.0], "elements": "Si O Si O Si O Si Si O O O Si O Si O O O Si O O O O Si O Si O O O O Si O O O O O O Si Si Si Si Si O O O O O Si O O O O O O O O O Si O O O Si Si O O O Si O Si O O Si Si O O Hf Hf O O Hf O Hf O O O O Hf Hf O Hf O Hf O O Hf O O O O O Hf O Hf O O O O Hf O O O O Hf O O Hf O O Hf Hf O O Hf O Hf Hf O Hf O O O Hf O O O Hf O O O O O O Hf Hf O Be O Be Be O Be Mg Mg O O O O O Mg Mg O", "tags": "0101000011111101111111011001100100101110100001111000001000010100110100101212211221211221122211122111212111112212111122111222121212212212221212221111111111111111", "positions_angstrom": [[3.743, 9.258, 7.301], [4.24, 2.397, 11.198], [0.996, 9.025, 6.459], [4.01, 9.816, 17.174], [5.669, 6.847, 7.467], [3.729, 0.395, 7.514], [1.188, 6.043, 6.14], [9.689, 3.949, 5.908], [9.067, 0.758, 16.622], [3.561, 5.389, 12.394], [8.908, 4.162, 12.477], [8.72, 1.336, 9.334], [1.362, 7.2, 10.068], [2.131, 5.132, 13.067], [6.398, 7.084, 8.892], [10.051, 9.057, 12.061], [8.167, 0.474, 14.113], [8.494, 8.454, 12.262], [10.331, 4.527, 10.121], [9.238, 0.168, 10.311], [2.373, 3.548, 9.757], [4.618, 3.133, 17.216], [3.985, 4.706, 6.261], [8.474, 2.908, 15.043], [9.03, 1.386, 15.099], [5.349, 4.508, 5.335], [6.988, 3.467, 7.169], [8.575, 2.7, 10.192], [5.857, 9.486, 14.174], [10.188, 5.199, 8.574], [9.614, 4.097, 7.536], [0.559, 1.133, 12.021], [8.946, 6.193, 8.858], [3.477, 3.138, 6.499], [3.57, 2.443, 13.758], [4.702, 2.614, 8.581], [4.825, 2.414, 12.703], [0.078, 10.404, 11.195], [3.97, 3.325, 9.863], [4.295, 1.884, 7.197], [8.792, 4.099, 10.934], [2.595, 9.152, 6.151], [4.532, 5.652, 7.511], [8.241, 4.316, 5.203], [0.747, 9.041, 8.07], [5.852, 3.759, 12.789], [5.362, 7.942, 14.093], [5.891, 1.216, 12.868], [1.393, 9.694, 10.484], [8.18, 1.117, 6.165], [0.695, 7.567, 5.792], [9.844, 1.242, 8.174], [0.072, 10.287, 5.971], [0.232, 5.026, 5.322], [4.772, 4.721, 10.061], [2.716, 5.594, 5.736], [6.854, 4.629, 6.017], [5.634, 1.477, 6.384], [7.288, 1.22, 8.575], [7.478, 5.147, 10.564], [9.772, 1.103, 6.523], [6.804, 0.0, 13.367], [5.046, 8.304, 6.964], [3.22, 8.6, 8.694], [8.183, 7.59, 10.91], [7.704, 6.593, 9.756], [6.85, 6.189, 6.527], [1.692, 8.549, 9.301], [0.929, 5.877, 7.751], [10.278, 2.436, 5.724], [6.009, 3.334, 16.357], [7.044, 1.832, 7.079], [8.551, 8.343, 16.894], [3.017, 3.044, 20.784], [5.332, 0.858, 17.447], [1.769, 6.536, 22.371], [5.872, 4.791, 22.795], [9.895, 6.124, 17.258], [0.44, 1.732, 17.054], [0.622, 4.787, 22.797], [1.769, 3.039, 22.371], [6.957, 1.298, 18.648], [8.267, 3.038, 20.785], [1.387, 3.91, 12.312], [4.069, 1.34, 19.077], [9.68, 8.287, 21.267], [7.019, 3.039, 22.371], [0.199, 1.55, 14.937], [3.064, 3.221, 18.63], [0.624, 8.287, 22.791], [4.431, 8.291, 21.266], [5.546, 10.04, 20.981], [3.449, 6.738, 16.885], [9.357, 7.225, 15.558], [9.223, 4.792, 19.208], [0.624, 1.289, 22.794], [8.266, 6.542, 20.784], [9.573, 1.305, 19.064], [9.846, 3.46, 17.252], [2.724, 9.739, 18.723], [3.065, 4.792, 22.743], [5.574, 8.042, 17.539], [0.295, 6.535, 20.981], [5.835, 7.087, 12.783], [1.485, 0.676, 18.278], [6.524, 9.81, 17.11], [8.202, 9.889, 18.395], [1.632, 8.141, 18.634], [0.297, 3.039, 20.98], [3.015, 10.038, 20.783], [6.95, 8.336, 19.006], [9.682, 4.787, 21.268], [0.732, 7.864, 15.459], [8.177, 5.438, 15.383], [2.417, 6.987, 15.188], [1.36, 6.543, 13.179], [8.316, 1.292, 22.742], [1.768, 10.037, 22.368], [8.408, 6.79, 18.599], [2.142, 2.788, 16.785], [6.69, 6.282, 17.538], [9.682, 1.29, 21.267], [5.873, 1.289, 22.796], [7.017, 6.54, 22.37], [8.341, 2.824, 18.756], [3.066, 8.289, 22.741], [2.66, 6.468, 18.726], [3.065, 1.291, 22.736], [4.226, 8.096, 19.13], [8.313, 4.79, 22.739], [4.431, 4.79, 21.267], [7.331, 3.689, 17.221], [8.316, 8.29, 22.743], [8.265, 10.041, 20.785], [5.366, 5.404, 11.776], [5.545, 3.04, 20.982], [3.016, 6.54, 20.784], [5.874, 8.292, 22.794], [5.912, 7.278, 15.475], [0.293, 10.038, 20.981], [5.762, 4.556, 15.354], [4.433, 1.289, 21.265], [7.019, 10.039, 22.372], [5.545, 6.541, 20.98], [8.632, 4.033, 16.173], [6.023, 1.821, 15.786], [6.616, 5.89, 15.949], [10.428, 4.842, 18.033], [9.471, 8.422, 19.208], [1.297, 3.896, 10.727], [1.43, 2.131, 13.332], [1.046, 7.79, 11.822], [2.396, 4.935, 14.692], [1.496, 4.767, 18.537], [4.06, 4.844, 19.163], [3.733, 7.988, 14.151], [8.62, 7.7, 13.663], [7.59, 4.178, 13.868], [3.451, 3.482, 15.461], [7.41, 9.643, 12.138]]}, "structure_after_r2SCAN": {"cell_angstrom": [10.5, 10.5, 28.0], "elements": "Si O Si O Si O Si Si O O O Si O Si O O O Si O O O O Si O Si O O O O Si O O O O O O Si Si Si Si Si O O O O O Si O O O O O O O O O Si O O O Si Si O O O Si O Si O O Si Si O O Hf Hf O O Hf O Hf O O O O Hf Hf O Hf O Hf O O Hf O O O O O Hf O Hf O O O O Hf O O O O Hf O O Hf O O Hf Hf O O Hf O Hf Hf O Hf O O O Hf O O O Hf O O O O O O Hf Hf O Be O Be Be O Be Mg Mg O O O O O Mg Mg O", "tags": "0101000011111101111111011001100100101110100001111000001000010100110100101212211221211221122211122111212111112212111122111222121212212212221212221111111111111111", "positions_angstrom": [[3.743, 9.258, 7.301], [4.204, 2.358, 11.185], [0.996, 9.025, 6.459], [3.941, 9.725, 17.209], [5.669, 6.847, 7.467], [3.729, 0.395, 7.514], [1.188, 6.043, 6.14], [9.689, 3.949, 5.908], [8.949, 0.706, 16.632], [3.502, 5.295, 12.426], [8.856, 4.18, 12.471], [8.718, 1.305, 9.336], [1.37, 7.181, 10.057], [2.062, 5.036, 13.082], [6.398, 7.084, 8.892], [10.004, 8.99, 12.046], [8.088, 0.423, 14.104], [8.45, 8.389, 12.287], [10.312, 4.505, 10.116], [9.203, 0.092, 10.273], [2.338, 3.499, 9.744], [4.516, 3.08, 17.227], [3.985, 4.706, 6.261], [8.392, 2.851, 15.049], [8.938, 1.327, 15.11], [5.349, 4.508, 5.335], [6.988, 3.467, 7.169], [8.598, 2.642, 10.234], [5.8, 9.4, 14.168], [10.188, 5.199, 8.574], [9.614, 4.097, 7.536], [0.472, 1.074, 12.026], [8.946, 6.193, 8.858], [3.477, 3.138, 6.499], [3.498, 2.369, 13.746], [4.702, 2.614, 8.581], [4.763, 2.347, 12.703], [0.025, 10.34, 11.188], [3.936, 3.299, 9.862], [4.295, 1.884, 7.197], [8.77, 4.075, 10.925], [2.595, 9.152, 6.151], [4.532, 5.652, 7.511], [8.241, 4.316, 5.203], [0.747, 9.041, 8.07], [5.795, 3.683, 12.799], [5.296, 7.86, 14.115], [5.798, 1.121, 12.852], [1.364, 9.673, 10.485], [8.18, 1.117, 6.165], [0.695, 7.567, 5.792], [9.844, 1.242, 8.174], [0.072, 10.287, 5.971], [0.232, 5.026, 5.322], [4.714, 4.708, 10.069], [2.716, 5.594, 5.736], [6.854, 4.629, 6.017], [5.634, 1.477, 6.384], [7.288, 1.22, 8.575], [7.448, 5.076, 10.503], [9.772, 1.103, 6.523], [6.734, -0.075, 13.361], [5.046, 8.304, 6.964], [3.22, 8.6, 8.694], [8.148, 7.502, 10.95], [7.686, 6.548, 9.756], [6.85, 6.189, 6.527], [1.69, 8.542, 9.305], [0.929, 5.877, 7.751], [10.278, 2.436, 5.724], [5.907, 3.271, 16.369], [7.044, 1.832, 7.079], [8.484, 8.284, 16.915], [2.913, 2.957, 20.818], [5.259, 0.778, 17.474], [1.664, 6.449, 22.404], [5.768, 4.704, 22.828], [9.819, 6.044, 17.291], [0.329, 1.627, 17.09], [0.518, 4.7, 22.83], [1.665, 2.951, 22.404], [6.869, 1.216, 18.677], [8.162, 2.951, 20.818], [1.33, 3.822, 12.303], [3.974, 1.254, 19.095], [9.576, 8.199, 21.3], [6.914, 2.952, 22.404], [0.108, 1.471, 14.954], [2.975, 3.134, 18.66], [0.52, 8.2, 22.824], [4.327, 8.203, 21.3], [5.442, 9.953, 21.014], [3.356, 6.642, 16.9], [9.297, 7.16, 15.607], [9.132, 4.706, 19.237], [0.52, 1.202, 22.827], [8.162, 6.455, 20.817], [9.493, 1.239, 19.079], [9.747, 3.387, 17.271], [2.645, 9.649, 18.754], [2.961, 4.705, 22.776], [5.484, 7.963, 17.57], [0.19, 6.448, 21.014], [5.786, 6.997, 12.815], [1.387, 0.546, 18.276], [6.44, 9.724, 17.142], [8.104, 9.8, 18.43], [1.553, 8.052, 18.666], [0.192, 2.952, 21.014], [2.911, 9.951, 20.816], [6.861, 8.245, 19.029], [9.577, 4.7, 21.301], [0.682, 7.774, 15.481], [8.113, 5.374, 15.418], [2.354, 6.889, 15.195], [1.296, 6.448, 13.17], [8.212, 1.205, 22.776], [1.663, 9.95, 22.401], [8.328, 6.703, 18.638], [2.031, 2.685, 16.829], [6.622, 6.204, 17.561], [9.577, 1.202, 21.3], [5.769, 1.202, 22.829], [6.913, 6.452, 22.403], [8.249, 2.744, 18.784], [2.962, 8.202, 22.774], [2.566, 6.379, 18.755], [2.961, 1.204, 22.769], [4.138, 7.999, 19.16], [8.208, 4.703, 22.772], [4.327, 4.703, 21.301], [7.233, 3.6, 17.239], [8.212, 8.202, 22.776], [8.161, 9.953, 20.819], [5.3, 5.332, 11.804], [5.441, 2.952, 21.016], [2.912, 6.452, 20.817], [5.77, 8.205, 22.827], [5.846, 7.206, 15.498], [0.188, 9.951, 21.014], [5.704, 4.499, 15.367], [4.329, 1.202, 21.298], [6.915, 9.952, 22.405], [5.441, 6.454, 21.013], [8.54, 3.952, 16.207], [5.912, 1.75, 15.802], [6.559, 5.823, 15.979], [10.335, 4.752, 18.058], [9.377, 8.337, 19.238], [1.261, 3.833, 10.721], [1.344, 2.046, 13.354], [0.995, 7.713, 11.824], [2.301, 4.823, 14.707], [1.396, 4.68, 18.565], [3.965, 4.754, 19.193], [3.666, 7.9, 14.16], [8.588, 7.647, 13.69], [7.548, 4.148, 13.88], [3.325, 3.347, 15.49], [7.362, 9.572, 12.137]]}, "run_times": ["melt and quench of 2 cells with the learned potential PET-MAD, 64 runs (160 atoms): 2,148 to 7,943 s each on 4 vCPUs (AMD EPYC, Intel Xeon).", "r²SCAN relaxation, 126 runs (160 atoms): 101 to 791 s each on 16 vCPUs (AMD EPYC, Intel Xeon).", "HSE06 single point, 4 runs (160 atoms): 426 to 880 s each on 16 vCPUs (AMD EPYC, Intel Xeon)."]}